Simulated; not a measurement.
{"formula": "NiGa", "space_group": "Pm-3m", "property": "relaxed structure and ground state", "method": {"name": "revPBE+D3", "program": "dft", "in_general": "The crystal is relaxed with density functional theory in a plane-wave PAW code, using revPBE+D3, with spin. That is revPBE, a GGA functional, with the D3(BJ) correction for dispersion forces. DFT starts from a learned potential's guess (PET-MAD or PET-OMat) where that lies near the starting structure, and from the starting structure too where the guess goes far. A few collinear magnetic orders are tried wherever a moment survives, and the relaxation keeps the starting symmetry unless such an order lowers it. All this is at 0 K, for perfectly ordered crystals, without zero-point energy, spin–orbit coupling or a Hubbard U."}, "values": {"volume_Å3_per_atom": 11.79, "density_g_per_cm3": 9.04, "formation_energy_eV_per_atom": -0.455, "band_gap_eV": 0.0, "magnetic_order": "none"}, "structure": {"cell": {"a": 2.868}, "sites": [["Ni", "1a", 0, 0, 0], ["Ga", "1b", 0.5, 0.5, 0.5]], "relaxed_in": "revPBE+D3", "starting_structure": "a measured one from the Crystallography Open Database", "before_relaxation": {"space_group": "Pm-3m", "cell": {"a": 2.886}, "sites": [["Ni", "1a", 0, 0, 0], ["Ga", "1b", 0.5, 0.5, 0.5]]}}, "measured": ["Measured at an unlisted temperature: a = 2.886 Å (Guérin and Guivarc’h, Journal of Applied Physics 66, 2122, 1989; COD 1523760). The relaxed volume is 1.9% smaller."], "notes_on_the_results": {"notes": ["Relaxed NiGa: space group Pm-3m, 2 atoms in the primitive cell, 11.79 Å³ per atom, 9.04 g/cm³", "Neighbours: Ni has 8 Ga at 2.48 Å and 6 Ni at 2.87 Å. Ga has 8 Ni at 2.48 Å and 6 Ga at 2.87 Å.", "Formation energy: −0.455 eV per atom, from ferromagnetic fcc Ni (space group Fm-3m) and α-Ga (space group Cmce).", "Magnetism: no moments. No lower state came from starting with parallel spins.", "Band gap (revPBE+D3): none, so it is a metal. The density of states at the Fermi level, averaged over about 0.1 eV, is 0.41 per eV per atom."]}, "run_times": {"this_calculation": ["revPBE+D3 single point, 4 runs (2 atoms): from 2 s (2,916 k-points, spin-polarised, light settings) to 4 s (2,916 k-points, light settings) on 4 vCPUs, summing to 12 s.", "revPBE+D3 relaxation, 2 runs (2 atoms): 4 s (3,456 k-points, 6 steps) and 5 s (8,192 k-points, 4 steps) on 4 vCPUs (AMD EPYC).", "revPBE+D3 single point with band energies (2 atoms, 2,048 k-points, bands at 288 k-points): 3 s on 4 vCPUs (AMD EPYC).", "s-dftd3, D3 dispersion energies at several volumes (2 atoms): 1 s on 4 vCPUs (AMD EPYC).", "Together these used 1.7 vCPU-minutes."]}}